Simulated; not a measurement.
{"formula": "AgCoPtO4", "space_group": "Imma", "property": "surface energy and band edges", "of": {"face": "(1 0 1)", "terminations": ["Co, with Ag at 0.75 Å beneath it as cut", "Ag, with 3 O at 0.52 Å beneath it as cut"]}, "method": {"name": "r²SCAN+U (U = 2.3 eV on Co) on a slab", "program": "dft"}, "notes": ["The cut breaks 9.0 Co–O (1.92 to 1.94 Å) and 6.0 Ag–O (2.27 Å) bonds per nm², for the two new faces together.", "The slab's two sides differ, so its energy and stress are their means, and any pair of numbers is in the order of the terminations.", "With a U, the d or f electrons at a face may have several states, and no other was sought.", "The slab is bare and stoichiometric. A learned potential (PET-OMat) chose its cut.", "The values leave out spin–orbit coupling.", "The remaining notes are on the crystal's structure and ground state.", "r²SCAN+U puts Cu's and Ag's filled d levels too high, so such a compound's gap is typically 0.8 to 1.5 eV too narrow, and can close."], "caution": "Some of these results are doubtful; see the notes after them.", "structure": {"cell": {"a": 5.795, "b": 6.385, "c": 8.645}, "sites": [["Ag", "4e", 0, 0.25, 0.6561], ["Co", "4c", 0.25, 0.25, 0.25], ["Pt", "4a", 0, 0, 0], ["O", "8h", 0, 0.0546, 0.2328], ["O", "8i", 0.2186, 0.25, 0.0265]], "relaxed_in": "r²SCAN+U (U = 2.3 eV on Co)", "starting_structure": "a calculated one from the Alexandria database", "slab": {"atoms": 70, "thickness_A": 24.1, "surface_cell": {"a": 6.1, "b": 6.1, "gamma": 116.9}}}, "values": {"mean_surface_energy_J_per_m2": null, "ionisation_energy_eV": null, "electron_affinity_eV": null}, "ground_state": {"method": "r²SCAN+U", "program": "dft", "energy_above_hull_meV_per_atom": 57, "magnetic_order": "none"}, "notes_on_the_results": {"notes": ["As cut, the slab has an electric field inside, from a polar cut or from charge that passes between its sides, and it wasn't relaxed. Another termination of this face needn't have one. Such a field tilts a slab's levels, and makes its energy depend on its thickness. So its figures are unreliable, and none is given as a value."], "on_the_method": {"known_error": "None applies, since it gives no value."}}, "run_times": {"this_property": ["The learned potential PET-OMat, first guess at the structure, which DFT may not use (14 atoms): 7 s on 4 vCPUs (AMD EPYC).", "The learned potential PET-OMat, screening and relaxations of candidate slabs, 3 runs (at most 128 atoms): from 2.0 min (1 face) to 7.8 min (12 faces) on 16 vCPUs (Intel Xeon), summing to 12 min.", "r²SCAN+U single point, 23 runs: from 13 s (28 atoms, 128 k-points) to 7.3 min (140 atoms, 45 k-points, cell with vacuum) on 16 vCPUs, summing to 50 min.", "r²SCAN+U single point, 4 runs: from 9 s (14 atoms, 80 k-points) to 21 s (28 atoms, 48 k-points) on 4 vCPUs, summing to 54 s.", "r²SCAN+U relaxation in a fixed cell, 7 runs (cell with vacuum): from 44 s (84 atoms, 4 k-points, 6 steps) to 7.6 min (140 atoms, 24 k-points, 5 steps) on 16 vCPUs, summing to 23 min.", "HSE06 single point with band energies (14 atoms, 5×5×5 k-mesh, bands at 5 k-points): 25 s on 16 vCPUs (AMD EPYC).", "r²SCAN+U single point with band energies, 2 runs (14 atoms, bands at 1 k-point): 7 s (5×5×5 k-mesh) and 7 s (48 k-points) on 4 vCPUs.", "r²SCAN+U single point with band energies, 2 runs (140 atoms, cell with vacuum): 7.1 min (15 k-points, bands at 17 k-points) and 12 min (16 k-points, bands at 16 k-points) on 16 vCPUs (Intel Xeon).", "HSE06 single point, 3 runs (84 atoms, cell with vacuum): from 2.8 min (4 k-points) to 11 min (8 k-points) on 16 vCPUs, summing to 20 min.", "Together these used 33 vCPU-hours.", "These runs were for 6 cuts of its faces together."]}}